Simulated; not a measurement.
{"title": "A matched pair for the selective deposition of Mo: MoCl₅, with pyridine as the inhibitor, on W(110) and on Si₃N₄", "precursor": "MoCl₅ [molybdenum pentachloride]", "inhibitor": "pyridine", "co-reactant": "H₂ [hydrogen]", "series": ["Selective deposition: each precursor, after pyridine, on two surfaces. The first is bare W(110), and the second is amorphous Si₃N₄ with 4.3 NH₂ and 4.3 NH per nm²", "Selective deposition: MoCl₅ [molybdenum pentachloride], after each inhibitor, on two surfaces. The first is bare W(110), and the second is amorphous Si₃N₄ with 4.3 NH₂ and 4.3 NH per nm²"], "method": "Plane-wave PAW DFT, on periodic slabs. Learned potentials quenched any glass and proposed the poses and paths, and r²SCAN+rVV10 refined the lowest, so it gives the structures, bond lengths and charges. The other functionals' energies are single points on those structures, with hybrids only where the slab has a gap. A lower pose or path may exist, and only a few sorts of first reaction were searched. On a layer those were up to three sorts at what is left of the surface, and one attack on the inhibitor.", "known_errors": "Such calculations failed our test of whether they predict a measured selectivity. A kinetic rule, which we fixed beforehand, turned their energies into a call of growth on one surface, on the other, or with no selectivity. It was right for 22 of 50 published cases (44%), where always saying “no selectivity” is right for 25. Of the 25 selective cases it got 6 and had 3 backwards, and it called 9 of the other 25 selective. Where all the functionals agreed it was right for 19 of 38. On 24 further cases it got 11, as does that same guess. This tests the slabs, the energies and that rule together, and says nothing of any one energy's accuracy. The simpler comparisons of rates that are given here weren't tested themselves, and neither they nor the methods' agreement should be read as a forecast of whether or where a film grows. Each surface is one small, ideal patch, which is taken to stay as it is. A rate is that of the most reactive site that was found, however scarce, so a face with few such sites can seem as reactive as one with many. Steps, grain boundaries, dirt, later reactions, the precursor's decomposition in the gas and the growth of nuclei are left out, so a ratio of first steps' rates isn't a film's selectivity. This method's transition states missed our check against measurements: r²SCAN+rVV10 put 18 of 19, mostly of small molecules on silicon and metals, lower against the gas than experiments do, and was off by 0.38 eV on average (76% of their mean size, or 3.7 decades in a rate at 250 °C), and rev-vdW-DF2 by 0.30 eV (59%). A second check judged r²SCAN+rVV10's mean errors by pass marks that we fixed beforehand. Its measurements are mostly of small molecules, and its desorptions mostly of weakly bound ones, near 200 K. The 55 free-energy barriers to desorption from metals were 22% off, mostly too high, which passes, but is no better than guessing one value for all (rev-vdW-DF2 was 30% off, mostly too low, and misses). Without Au and Ag r²SCAN+rVV10's error is 32%, which would miss. The 31 on bare oxides and graphite were 18% off, which passes (rev-vdW-DF2 was 29% off, and misses). The 20 prefactors of desorption were 1.5 decades off, mostly too high, which only just passes, but is no better than guessing one value for all. The 16 free-energy barriers to a first reaction on metals were 26% off, mostly too low, which misses (rev-vdW-DF2 was 26% off, mostly too low, and misses). The 14 free-energy barriers to a layer's decomposition on metals were 51% off, mostly too high, which misses, and is no better than guessing one value for all (rev-vdW-DF2 was 50% off, and misses). The worst was four times too high, in a perfect layer that left its fragments no free site, and 3 more layers gave no value. The 10 chances that a precursor reacts at a collision were 4.2 decades off, too high in 8, which misses, and is no better than guessing one value for all (rev-vdW-DF2 was 4.0 decades off, too high in 8, and misses). About half of those references are our estimates from the dose that saturates a face, whereas the calculation is for its best site. The 12 chances that H₂ or CH₄ reacts at a collision with a metal were 1.6 decades off, too high in 12, which passes (rev-vdW-DF2 was 1.0 decades off, too high in 10, and passes). The 43 full layers' densities were 27% off, which misses. On metals the outcome was right for 42 of 43 molecules that react on heating, and 18 of 27 that leave whole, which misses. Another 5 of its slowest cases hadn't ended. No rate was checked for a precursor of Mo, Ru or Hf, on a native oxide, or for any precursor on a layer. The Si₃N₄ slab isn't in its lowest form. The values here count from the slab as it was prepared, unless they say otherwise.", "definitions": "Energies are electronic ones, in eV, with no zero-point term. A binding energy, a top and a reaction energy count from the surface and the molecule apart, and are negative where they lie lower. A reaction's top is its highest saddle, or what stands in for one, and its products may lie higher still. Its barrier is that top above the whole molecule's bound state, as it's given. No barrier was searched between that state and the gas or a path's start, so the desorption barrier is taken as the binding's size. A reaction's values are those of the site where its path was followed, and its product may lie lower at another. A table of the fastest reaction's rates takes each method's own fastest at each temperature. But on a layer each reaction's way in from the gas was followed too, and gives the top where it's the harder step. A layer's loss counts from the intact layer, with any co-reactant apart. It's that of one of the better-held molecules, so a weaker one may go sooner, and the last ones later. A method that has no value for it is given r²SCAN+rVV10's in the fates. Those and the uptakes are a freshly dosed layer's, before any co-reactant. A star marks what is bound to the surface, and ·H a molecule or ligand that has taken up a hydrogen.", "rates": {"about": "Rates are by transition-state theory, from each named method's energies on r²SCAN+rVV10's structures, with a value for each temperature. The spread is the range of the methods' logarithms. rev-vdW-DF2 and optB88-vdW are close kin, so their agreement shows little. Gases are ideal, with their translation, rigid rotation, symmetry number and spin. Calculated vibrations are r²SCAN+rVV10's harmonic ones, of the whole molecule and of the surface's light atoms that it engages. A small imaginary one counts as real, and any under 50 cm⁻¹ is raised to that. Vibrations from the clean face are r²SCAN+rVV10's harmonic ones for the same sort of state without the inhibitor, so they leave out any entropy that crowding takes. Estimated vibrations come from a rule of ours, which turns a gas's rigid motions into soft vibrations and is fitted to calculated ones, so their prefactors are only typical ones. On 919 calculated states, most of them outside that fit, it misses the free energy's thermal part by 12% on average (about 13-fold in a rate at 280 °C), and by far more with bulky ligands, so it's shifted to match a like calculated state where there is one. Every site is taken to cover 0.2 nm², to match the calculated one, to ignore its neighbours and to trap each molecule that strikes it while it's empty. Desorption follows from that by detailed balance. “At once” marks a constant over kT/h, about 10¹³ s⁻¹, where this theory fails and no spread is given. A reaction's rate is how fast an unreacted site is converted for good, if that were its only reaction. A product can fall back until its by-product leaves, or until a further step uses it up, which is assumed to take a second. Only the time that a site spends unreacted is counted, so a rate can exceed that step's. A layer's group that leaves as a molecule counts as lost only once it's in the gas. An H atom that splits off an arriving molecule on a metal is assumed not to return. The rate includes the wait for a molecule, so it can't exceed the collisions, and methods that all reach that limit may still differ on the barrier. Tunnelling, other conformers and a weakly bound molecule's free gliding are left out, so the spread isn't the whole error. These are single steps on an ideal face, and not rates of growth.", "celsius": [250, 400, 550], "pressures_Pa": {"inhibitor": 100, "co-reactant": 100}}, "surfaces": {"W(110)": {"is": "bare W(110)", "work_function_eV": {"r²SCAN+rVV10": 4.99}}, "Si₃N₄": {"is": "amorphous Si₃N₄ with 4.3 NH₂ and 4.3 NH per nm²", "note": "This is one patch of 1.2 nm² of one glass, whose sites differ from each other and from other patches'. Its top has tetrahedra that share an edge, which may be unusually reactive.", "slab's_band_edges_from_the_vacuum_eV": {"r²SCAN+rVV10": {"highest_filled": -4.53, "lowest_empty": -0.76}, "HSE06-D3(BJ)": {"highest_filled": -5.15, "lowest_empty": -0.75}}}}, "precursor_on_the_clean_surfaces": {"W(110)": {"cell": "1.13 nm², 64 atoms before the gas, 3×3 k-points and 510 eV", "doubts": ["Some of these results are doubtful; see the notes after them."], "whole_molecule": {"held_by": "4 bonds between its Mo and the face's W and 6 bonds between its Cl and the face's W", "shortest_distances_Å": {"its Mo to the face's W": 2.74, "its Cl to the face's W": 2.42}, "its_most_stretched_bond": "Mo–Cl, by 18%", "bader_charge_of_the_bound_molecule_e": -1.73, "binding_energy_eV": {"r²SCAN+rVV10": -6.79, "rev-vdW-DF2": -6.19, "optB88-vdW": -6.05, "spread": "0.74 eV (11%)"}, "vibrations": "calculated", "desorption": {"log10_prefactor_per_second_at_400_C": 18.0, "log10_rate_constant_per_second": {"r²SCAN+rVV10": [-46.1, -31.8, -22.7], "rev-vdW-DF2": [-40.3, -27.3, -19.1], "optB88-vdW": [-39.0, -26.3, -18.2], "spread": [7.1, 5.5, 4.5]}}}, "fastest_reaction_by_r²SCAN+rVV10_at_400_C": {"equation": "MoCl₅ → MoCl₄* + Cl*", "doubts": ["Some of these results are doubtful; see the notes after them."], "sort": "scission of its Mo–Cl bond", "lengths_at_its_top_Å": {"Mo–Cl, parting": 2.69}, "bader_charge_of_the_gas's_atoms_at_its_end_e": -1.92, "vibrations": "calculated", "log10_prefactor_per_second_at_400_C": 12.5, "notes_on_the_results": {"doubts": ["By r²SCAN+rVV10 at 400 °C its product mostly falls back, so its rate rests on the assumed further step, and would be higher if that is quicker, as when its parts move apart on the metal or one of them desorbs."]}}, "notes_on_the_results": {"doubts": ["The search for poses also met a reacted state (MoCl₅ → MoCl₃* + Cl* + Cl*) at about -7.4 eV in r²SCAN+rVV10, below the bound molecule and every product on the surface that is given. No path to it is given, so the molecule may be held more firmly than these values and rates suggest."]}}, "Si₃N₄": {"cell": "1.16 nm², 105 atoms before the gas, 1×1 k-points and 510 eV", "doubts": ["Some of these results are doubtful; see the notes after them."], "whole_molecule": {"held_by": "1 bond between its Mo and the face's N and 2 hydrogen bonds between its Cl and the face's H", "shortest_distances_Å": {"its Mo to the face's N": 1.88, "its Cl to the face's H": 2.08}, "its_most_stretched_bond": "Mo–Cl, by 10%", "bader_charge_of_the_bound_molecule_e": -0.68, "binding_energy_eV": {"r²SCAN+rVV10": -2.49, "rev-vdW-DF2": -2.27, "optB88-vdW": -2.47, "HSE06-D3(BJ)": -2.83, "spread": "0.56 eV (22%)"}, "vibrations": "calculated", "desorption": {"log10_prefactor_per_second_at_400_C": 18.3, "log10_rate_constant_per_second": {"r²SCAN+rVV10": [-4.3, 0.8, 3.9], "rev-vdW-DF2": [-2.2, 2.4, 5.2], "optB88-vdW": [-4.1, 0.9, 4.1], "HSE06-D3(BJ)": [-7.5, -1.8]}}}, "fastest_reaction_by_r²SCAN+rVV10_at_400_C": {"equation": "N–H* + MoCl₅ → N–MoCl₄* + HCl", "sort": "exchange of its Cl with the face's N–H", "lengths_at_its_top_Å": {"N–H, parting": 3.25, "Mo–Cl, parting": 3.53, "Mo–N, forming": 1.92}, "vibrations": "calculated", "log10_prefactor_per_second_at_400_C": 12.4, "notes_on_the_results": {"doubts": ["At its path's end the HCl has given its proton to another atom, so its desorption energy includes its forming again."]}}, "other_reactions": [{"equation": "MoCl₅ → MoCl₅*, with new covalent bonds", "notes_on_the_results": {"doubts": ["At 400 °C its product mostly falls back."]}}], "notes_on_the_results": {"doubts": ["One of the face's protons moved to, or well towards, another atom under the bound molecule. The binding includes that, and no barrier to it was searched for."]}}}, "inhibitor_on_the_clean_surfaces": {"W(110)": {"cell": "1.13 nm², 64 atoms before the gas, 3×3 k-points and 510 eV", "whole_molecule": {"held_by": "1 bond between its N and the face's W and 9 bonds between its C and the face's W", "shortest_distances_Å": {"its N to the face's W": 2.08, "its C to the face's W": 2.19}, "its_most_stretched_bond": "N–C, by 6%", "bader_charge_of_the_bound_molecule_e": -1.25, "binding_energy_eV": {"r²SCAN+rVV10": -3.34, "rev-vdW-DF2": -2.88, "optB88-vdW": -2.62, "spread": "0.72 eV (22%)"}, "vibrations": "calculated", "desorption": {"log10_prefactor_per_second_at_400_C": 18.1, "log10_rate_constant_per_second": {"r²SCAN+rVV10": [-13.9, -6.7, -2.2], "rev-vdW-DF2": [-9.5, -3.3, 0.6], "optB88-vdW": [-6.9, 2.2]}}}, "fastest_reaction_by_r²SCAN+rVV10_at_400_C": {"equation": "pyridine → C₅H₄N* + H*, by C–H scission", "doubts": ["Some of these results are doubtful; see the notes after them."], "sort": "scission of one of its C–H bonds", "lengths_at_its_top_Å": {"C–H, parting": 1.65}, "bader_charge_of_the_gas's_atoms_at_its_end_e": -1.91, "reaction_energy_eV": {"r²SCAN+rVV10": -3.61, "rev-vdW-DF2": -3.11, "optB88-vdW": -2.83, "spread": "0.78 eV (22%)"}, "vibrations": "calculated", "log10_prefactor_per_second_at_400_C": 13.6, "notes_on_the_results": {"doubts": ["By r²SCAN+rVV10 at 400 °C its H could return within a second, so its rate holds only if that H is carried off."]}}}, "Si₃N₄": {"cell": "1.16 nm², 105 atoms before the gas, 1×1 k-points and 510 eV", "whole_molecule": {"held_by": "1 bond between its N and the face's Si", "shortest_distances_Å": {"its N to the face's Si": 2.22}, "bader_charge_of_the_bound_molecule_e": 0.0, "binding_energy_eV": {"r²SCAN+rVV10": -0.68, "rev-vdW-DF2": -0.63, "optB88-vdW": -0.75, "HSE06-D3(BJ)": -0.72, "ωB97M-V": -0.72, "spread": "0.12 eV (18%)"}, "vibrations": "calculated", "desorption": {"log10_prefactor_per_second_at_400_C": 16.7, "log10_rate_constant_per_second": {"r²SCAN+rVV10": [11.6, 12.8, "at once"], "rev-vdW-DF2": [12.1, "at once", "at once"], "optB88-vdW": [10.9, 12.2, 13.0], "HSE06-D3(BJ)": [11.2, 12.5, "at once"], "ωB97M-V": [11.2, 12.5, 13.2], "spread": [1.2, null, null]}}}, "reactions": "None was found, of the sorts that are searched."}}, "inhibitor_layers": {"W(110)": {"form": "a layer of C₅H₄N from pyridine, held by N–W and C–W bonds (pyridine → C₅H₄N* + ½ H₂)", "molecules_in_the_cell": 7, "molecules_per_nm2": 4.7, "height_Å": 5.1, "bonds_to_the_face": {"N–W": {"mean_Å": 2.21}, "C–W": {"for_each_molecule": 2.1, "mean_Å": 2.31}}, "share_of_the_face_hidden_from_above": 0.95, "widest_opening_from_above_Å": 1.1, "widest_opening_with_one_missing_Å": 2.1, "energy_of_adding_the_first_eV": {"r²SCAN+rVV10": -2.52, "rev-vdW-DF2": -2.24, "optB88-vdW": -2.05, "spread": "0.47 eV (19%)"}, "loss_by_H₂": {"equation": "C₅H₄N* + H₂ → pyridine + H*", "doubts": ["Some of these results are doubtful; see the notes after them."], "reaction_energy_with_the_by_product_in_the_gas_eV": {"r²SCAN+rVV10": 0.58, "rev-vdW-DF2": 0.52, "optB88-vdW": 0.58, "spread": "0.06 eV (10%)"}, "vibrations": "calculated", "notes_on_the_results": {"doubts": ["Its saddle is very loose, or another motion's.", "The layer is crowded, in that its weakest molecule gains 1.6 eV less than a lone one in r²SCAN+rVV10. Any one molecule's loss can relieve that, so a fast loss may only thin the layer."]}}}, "Si₃N₄": {"no_layer": "No layer was built, since by r²SCAN+rVV10 the whole molecule leaves within a second even at 100 °C, and no reaction that was found would leave a lasting product within an hour at 1 kPa and up to 400 °C."}}, "precursor_on_a_full_layer": {"W(110)": {"cell": "1.48 nm², with 154 atoms in the slab and its layer, 2×2 k-points and a cutoff of 510 eV", "doubts": ["Some of these results are doubtful; see the notes after them."], "not_searched": ["The products of an attack at the N that anchors the inhibitor, with a ligand going to the face's W didn't keep their bonds as DFT relaxed them."], "whole_molecule": {"held_by": "the charge that it has traded with the surface, with no bond or hydrogen bond, going by distances", "shortest_distances_Å": {"its Cl to an inhibitor's H": 2.54}, "height_of_its_Mo_above_the_undisturbed_layer's_highest_heavy_atom_Å": 2.8, "bader_charge_of_the_bound_molecule_e": -0.89, "binding_energy_eV": {"r²SCAN+rVV10": -2.27, "rev-vdW-DF2": -1.79, "optB88-vdW": -2.05, "spread": "0.48 eV (21%)"}, "vibrations": "estimated", "desorption": {"log10_prefactor_per_second_at_400_C": 16.8, "log10_rate_constant_per_second": {"r²SCAN+rVV10": [-3.7, 0.9, 3.8], "rev-vdW-DF2": [0.9, 4.5, 6.7], "optB88-vdW": [2.6, 5.2]}}}, "note_on_the_rates": "They take the molecule to wait as the bound ion, whose coverage isn't known. An empty site's rate, which is an upper limit, has a log10 of -0.7 at 400 °C in r²SCAN+rVV10.", "notes_on_the_results": {"doubts": ["The bound precursor is partly or wholly an ion, with no bond to the face or the layer. Such ions repel, so this binding holds only for about one to a cell, and doesn't show that they would fill the sites. No hybrid checked that transfer of charge, which semilocal functionals tend to overstate."]}}}, "precursor_on_a_layer_with_one_molecule_missing": {"W(110)": {"cell": "1.48 nm², with 144 atoms in the slab and its layer, 2×2 k-points and a cutoff of 510 eV", "doubts": ["Some of these results are doubtful; see the notes after them."], "whole_molecule": {"held_by": "bonding of its Mo to the face's W and bonding of its Cl to the face's W", "shortest_distances_Å": {"its Cl to the face's W": 2.44, "its Mo to the face's W": 2.62}, "height_of_its_Mo_above_the_undisturbed_layer's_highest_heavy_atom_Å": -2.3, "binding_energy_eV": {"r²SCAN+rVV10": -4.8, "rev-vdW-DF2": -4.18, "optB88-vdW": -4.13, "spread": "0.67 eV (14%)"}, "vibrations": "estimated", "desorption": {"log10_prefactor_per_second_at_400_C": 18.7, "log10_rate_constant_per_second": {"r²SCAN+rVV10": [-26.8, -16.7], "rev-vdW-DF2": [-20.8, -12.0, -6.4], "optB88-vdW": [-20.4, -11.6, -6.1]}}}, "reactions": "No further reaction was searched, since in the learned potential the precursor reacts freely with the face itself. The products of scission of its Mo–Cl bond didn't keep their bonds as DFT relaxed them.", "notes_on_the_results": {"doubts": ["The search moved inhibitors by up to 2.7 Å across the face, and the energies include that. No barrier to those moves was calculated, so the layer may block more than this shows."]}}}, "comparison": {"about": "These are calculated steps on ideal slabs, and no forecast of whether or where a film grows, even where the methods agree. A rule that we built on such steps called 22 of 50 published cases of selective deposition rightly (44%), where always saying “no selectivity” gets 25. What follows comes from the same states as the rates above. The precursor's uptake is how often an empty site gains it for at least a second. Where the bound molecule stays that long, every collision is assumed to count, less any that a calculated saddle before that state turns back. Otherwise it's the collisions times the chance of its likeliest reaction that leaves its central atom there. It has a range where a product can fall back or carry that atom off, or where the whole molecule, if it ignored its neighbours, would fill most sites but leaves within a second, as the further step that uses that state up takes a second or no time. Where r²SCAN+rVV10 has a by-product leave within that second, its calculated exit is the further step, and gives no range. By our own criterion the inhibitor stays where a lone molecule takes the layer's form within 100 s at 100 Pa, and then can't return to the gas within a second. A form that loses an H to a metal, or an acidic one to a bare metallic nitride's N or a metal's adsorbed O (whose hop to the metal is assumed), stays instead unless it's over 0.2 eV uphill in free energy, with that H adsorbed or gone as H₂ at 0.1 Pa, and always where we lack the H's energy. The layer is then taken to be complete, unless heat removes one of its molecules, or takes one over the top of a scission on a metal (other than a β hydrogen's), within a second, which may only thin it, and the precursor then has no rate. Nor has it where a form that wouldn't last crosses such a top, or loses one of two fragments other than H, sooner than it returns to the gas. Otherwise, where no form stays the surface is taken to be clean, though a few molecules may still break there, and where only another form does, whose layer wasn't calculated, the precursor has no rate. A layer is full by our own cut-off on what a further molecule gains, and a missing molecule's site is as it was before the inhibitor came. Further bonds, cross-links and reactions of a molecule's leftover ligands are left out, and only a few sorts of loss were searched. A form that has given off a by-product is assumed not to return, though on a hydroxylated oxide it might, by taking a neighbouring OH's proton.", "the_inhibitor's_fate": {"W(110)": {"note": "These leave out its decomposition, which has no calculated rate.", "r²SCAN+rVV10": ["stays unless it decomposes", "stays unless it decomposes", "stays but may not fill its layer"], "rev-vdW-DF2": ["stays unless it decomposes", "stays unless it decomposes", "stays but may not fill its layer"], "optB88-vdW": ["stays unless it decomposes", "stays unless it decomposes", "stays unless it decomposes"]}, "Si₃N₄": {"r²SCAN+rVV10": ["doesn't stay", "doesn't stay", "doesn't stay"], "rev-vdW-DF2": ["doesn't stay", "doesn't stay", "doesn't stay"], "optB88-vdW": ["doesn't stay", "doesn't stay", "doesn't stay"], "HSE06-D3(BJ)": ["doesn't stay", "doesn't stay", "doesn't stay"], "ωB97M-V": ["doesn't stay", "doesn't stay", "doesn't stay"]}}, "log10_of_the_precursor's_uptake_on_W(110)_over_that_on_Si₃N₄": {"without the inhibitor": {"r²SCAN+rVV10": [0.0, 0.1, 0.5], "rev-vdW-DF2": [0.0, 0.5, "0.4 to 1.4"], "optB88-vdW": [0.0, 0.0]}}, "at_400_C": {"the inhibitor": "By r²SCAN+rVV10, on W(110) the inhibitor stays unless it decomposes, and on Si₃N₄ it doesn't stay. On W(110) H₂ removes a better-held molecule of the layer in very roughly 10^-2 s (C₅H₄N* + H₂ → pyridine + H*, +0.6 eV), which may only thin it, as it's crowded. What that leaves can differ from the calculated gap. On W(110) no rate is given for the layer's loss by heat.", "without the inhibitor": "By r²SCAN+rVV10, on W(110) the precursor binds by 6.8 eV and stays, and is assumed to be taken up at every collision, which is an upper limit, as any barrier on its way in is left out. On Si₃N₄ the precursor is taken up by reacting (N–H* + MoCl₅ → N–MoCl₄* + HCl), at about 10^4 s⁻¹. On Si₃N₄ that uptake is an empty site's, but most sites hold the whole molecule, and so react at about 10^2 s⁻¹. Its calculated uptake is within tenfold on the two by all 3 methods. It's over 1 s⁻¹ on both by all 3 methods."}}, "run_times": {"about": "Measured hours of all the calculations that this pair draws on, most of which other records share. A card is a GPU.", "programs": ["dft", "dft", "PET-MAD-S 1.6.0", "simple-dftd3 1.7"], "r²SCAN+rVV10": {"core_hours": 730.78, "card_hours": 0.87}, "rev-vdW-DF2": {"core_hours": 105.42}, "optB88-vdW": {"core_hours": 101.34}, "HSE06-D3(BJ)": {"core_hours": 0.07, "card_hours": 0.07}, "ωB97M-V": {"core_hours": 0.1, "card_hours": 0.01}, "searches, and other runs": {"core_hours": 299.8, "card_hours": 0.13}}}